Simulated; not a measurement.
{"material": "amorphous Al₀.₆Si₀.₄O₁.₇ on monolayer MoS₂", "family": "amorphous insulators on monolayer channels", "design": {"channel": "MoS2", "host": "Al", "guest": "Si", "share": 0.4, "nitrogen": 0}, "what": "one periodic stack of amorphous Al₀.₆Si₀.₄O₁.₇ and monolayer MoS₂, with two interfaces", "formula": "Al30Mo12H8O89S24Si20", "method": "A stack is periodic, with one perfect trigonal prismatic sheet of 12 formula units between the two faces of a film of the insulator. The film was melted and quenched alone by the learned potential PET-MAD, with every mass set to 25 u, and four hydrogens on each face, which extra anions balance (two H₂O in an oxide). Restraints kept it within 21 Å, the anions apart, and each hydrogen on an anion near its face. That potential, with D3's dispersion, laid the sheet on the film and set the stack's height. Then r²SCAN+rVV10 relaxed its atoms for up to about eight steps at Γ, and r²SCAN at one other k-point lined up the sheet and the film's middle by the potentials at their atoms. The insulator's edges are medians over 6 cells of the glass alone, which PET-MAD quenched and r²SCAN relaxed. They are from PBE0 with 1/ε∞ of exact exchange, in one snapshot of PET-MAD's zero-point and 300 K vibrations. The sheet is cut from the 2H crystal, as r²SCAN+rVV10 relaxes that. Its edges are the free sheet's in HSE06, each moved as spin–orbit coupling moves r²SCAN's. The code is our DFT code, but for the crystal, the spin–orbit shifts and the glass's ε∞, which are VASP's.", "check_against_measurements": {"summary": "This method failed its check, against 20 barriers for holes by photoemission on MoS₂ and WS₂ of one or more layers. A change of insulator was 1.31 eV off (root mean square), where 0.5 was allowed and predicting no change gives 1.28. The values were 1.0 eV off, and the worst, one each of TiO₂ and ZnO, 2.5 eV. Three changes of channel on silica were 0.95 eV off, against 0.57. Six conduction edges by internal photoemission were from 0.4 eV too low to 1.4 eV too high. These figures are from before hydrogen was tethered to the anions in the melt. The channel's gap, which the barrier for electrons subtracts, is unchecked, as are the density, the permittivity and the bonds.", "properties": {}}, "caveats": ["The barriers rest on the dipoles of the film's faces, which the potential and the assumed amount of hydrogen set, and the standard errors leave that out. The potential feels no long-range field, and nothing keeps a film unpolarised. So a stack's barriers are for the film's middle, between faces whose own can differ by 2 eV. An insulator that is grown on a sheet may meet it quite differently, and its screening of the sheet's gap isn't included.", "A stack has a gap if r²SCAN gives it over 0.3 eV at its one k-point. The others are averaged in, and the mean is unsound if they are the majority.", "By our own rule, a cell is partly crystallised if its cations' strongest Bragg peak is over half a perfect crystal's. Glassy ones have 0.15 to 0.4 of it, and some lie between.", "The hybrid's gaps of these glasses can miss those of real films by about 2 eV either way. Silica's is 9.9 eV against a measured 8.9 (Afanas'ev and Stesmans, 2000).", "The quick quench leaves defects in some films, such as molecules of water, or silicon with under four anions."], "against_photoemission": "This very pair wasn't compared. In the check's Al₂O₃ on monolayer MoS₂, the insulator's conduction edge over the channel's valence edge is 0.31 eV above one group's measured value, and the barrier for holes is 0.61 eV below one group's measured value. In the check's Al₂O₃ on multilayer MoS₂, the barrier for holes is within 0.1 eV of the median of 2 series of measurements (whose values span 0.0 eV). In the check's Al₀.₇₁Hf₀.₂₉O₁.₆₅ on multilayer MoS₂, the barrier for holes is 0.25 eV below one group's measured value. This design may miss by another amount.", "this_stack": {"electron_barrier_ev": 2.389, "hole_barrier_ev": 3.657, "r2scan_gap_at_one_k_point_ev": 2.072}, "mean_of_all_stacks": {"electron_barrier_ev": 2.426, "hole_barrier_ev": 3.625, "percent_with_a_gap": 100.0}, "partly_crystallised": false, "strongest_bragg_peak_of_the_cations": 0.235, "closest_pair_across_without_hydrogen": {"atoms": "S–O", "angstrom": 2.89}, "hydrogens_on_no_anion": 0, "oxygens_with_two_or_more_hydrogens": 2, "silicons_with_under_four_anions": 0, "quench_ps": 13.8, "structure_from_learned_potential": {"lattice_angstrom": [[11.0, 0.0, 0.0], [-5.5, 9.526, 0.0], [0.0, 0.0, 26.681]], "sites_fractional": [["Mo", 0.1268, 0.6256, 0.0515], ["S", 0.7932, 0.2923, 0.993], ["S", 0.7924, 0.2915, 0.1097], ["Mo", 0.2914, 0.9569, 0.0506], ["S", 0.9602, 0.6261, 0.9935], ["S", 0.9602, 0.6261, 0.1095], ["Mo", 0.1258, 0.1256, 0.0512], ["S", 0.7932, 0.792, 0.9937], ["S", 0.7947, 0.7936, 0.1103], ["Mo", 0.2933, 0.458, 0.0521], ["S", 0.9594, 0.1256, 0.993], ["S", 0.9607, 0.1268, 0.1097], ["Mo", 0.4597, 0.7918, 0.0519], ["S", 0.1257, 0.4578, 0.9941], ["S", 0.1257, 0.4584, 0.1098], ["Mo", 0.4578, 0.2904, 0.0507], ["S", 0.1252, 0.9588, 0.9928], ["S", 0.1271, 0.9601, 0.1095], ["Mo", 0.6274, 0.6262, 0.0525], ["S", 0.2921, 0.2922, 0.9928], ["S", 0.2924, 0.2905, 0.1097], ["Mo", 0.7943, 0.9595, 0.0518], ["S", 0.4623, 0.626, 0.9945], ["S", 0.4596, 0.6259, 0.1105], ["Mo", 0.6258, 0.1253, 0.051], ["S", 0.2935, 0.7903, 0.9929], ["S", 0.2926, 0.7922, 0.1097], ["Mo", 0.7931, 0.4582, 0.0513], ["S", 0.4587, 0.1241, 0.9925], ["S", 0.4567, 0.1227, 0.1083], ["Mo", 0.9602, 0.793, 0.0515], ["S", 0.6269, 0.4608, 0.9936], ["S", 0.624, 0.4556, 0.1088], ["Mo", 0.9588, 0.291, 0.0515], ["S", 0.6267, 0.9583, 0.9934], ["S", 0.6266, 0.9599, 0.1099], ["O", 0.9506, 0.9733, 0.6662], ["O", 0.134, 0.0432, 0.5122], ["Al", 0.1742, 0.8868, 0.6522], ["Al", 0.3741, 0.5114, 0.8401], ["O", 0.5151, 0.5535, 0.6517], ["Al", 0.503, 0.0774, 0.2326], ["O", 0.071, 0.1579, 0.425], ["O", 0.7595, 0.5501, 0.6636], ["O", 0.7558, 0.6562, 0.4945], ["O", 0.3088, 0.8478, 0.6473], ["Si", 0.7691, 0.8113, 0.3407], ["Al", 0.1106, 0.0801, 0.709], ["Al", 0.7338, 0.3208, 0.8542], ["O", 0.6738, 0.7082, 0.3852], ["Al", 0.2247, 0.8211, 0.2695], ["Si", 0.4595, 0.9037, 0.6211], ["O", 0.2708, 0.5775, 0.6581], ["O", 0.7964, 0.0732, 0.6225], ["O", 0.2525, 0.0606, 0.6819], ["O", 0.499, 0.3092, 0.6514], ["O", 0.8989, 0.0233, 0.2255], ["Si", 0.2049, 0.5386, 0.318], ["O", 0.2663, 0.4533, 0.2885], ["O", 0.7095, 0.9081, 0.3103], ["O", 0.7675, 0.3255, 0.3494], ["Al", 0.6024, 0.2871, 0.3311], ["O", 0.3661, 0.2396, 0.459], ["Al", 0.1533, 0.5621, 0.6052], ["O", 0.213, 0.6609, 0.2835], ["O", 0.573, 0.1828, 0.4718], ["O", 0.9019, 0.5088, 0.2792], ["O", 0.3028, 0.9344, 0.5094], ["Si", 0.2851, 0.7554, 0.8039], ["Al", 0.1976, 0.1859, 0.4731], ["Al", 0.8499, 0.8742, 0.7972], ["O", 0.1544, 0.6491, 0.8401], ["O", 0.1829, 0.3951, 0.8146], ["O", 0.0966, 0.458, 0.439], ["Al", 0.5684, 0.3866, 0.2234], ["O", 0.6159, 0.9971, 0.2462], ["O", 0.2289, 0.73, 0.7469], ["O", 0.1377, 0.909, 0.5908], ["O", 0.089, 0.3961, 0.5833], ["Si", 0.2186, 0.7551, 0.5061], ["O", 0.8443, 0.2097, 0.4707], ["Si", 0.7466, 0.2634, 0.4942], ["O", 0.2915, 0.5955, 0.3714], ["O", 0.9097, 0.9494, 0.3619], ["O", 0.8393, 0.8847, 0.5738], ["O", 0.1364, 0.2876, 0.5051], ["O", 0.6973, 0.906, 0.7877], ["O", 0.9308, 0.1952, 0.7774], ["O", 0.5443, 0.6002, 0.8101], ["O", 0.4954, 0.7163, 0.2626], ["Si", 0.0875, 0.3092, 0.763], ["Al", 0.4484, 0.1405, 0.6835], ["O", 0.4852, 0.9296, 0.5622], ["Al", 0.7207, 0.1754, 0.6148], ["O", 0.6089, 0.4236, 0.4202], ["Al", 0.9091, 0.8186, 0.7064], ["Al", 0.8008, 0.0686, 0.2618], ["O", 0.4208, 0.1864, 0.8312], ["O", 0.4224, 0.4026, 0.8742], ["Al", 0.8373, 0.8311, 0.5143], ["Al", 0.7838, 0.5717, 0.279], ["O", 0.6142, 0.4227, 0.2921], ["Al", 0.4827, 0.0878, 0.8015], ["O", 0.0495, 0.1422, 0.592], ["O", 0.5059, 0.1241, 0.7393], ["Si", 0.8655, 0.5082, 0.6339], ["O", 0.8608, 0.2414, 0.2738], ["O", 0.7402, 0.5466, 0.2126], ["Al", 0.7825, 0.0816, 0.8113], ["O", 0.2299, 0.921, 0.3204], ["Al", 0.4474, 0.3162, 0.5858], ["Al", 0.4928, 0.071, 0.5308], ["O", 0.6645, 0.4282, 0.8251], ["Si", 0.902, 0.0161, 0.6124], ["O", 0.6114, 0.3019, 0.9018], ["O", 0.0688, 0.7312, 0.4839], ["O", 0.5142, 0.794, 0.6326], ["Al", 0.5446, 0.7421, 0.7797], ["O", 0.3731, 0.9152, 0.8184], ["O", 0.681, 0.1871, 0.5493], ["Si", 0.0432, 0.7531, 0.4238], ["O", 0.4681, 0.896, 0.3318], ["O", 0.8229, 0.72, 0.8305], ["Si", 0.5487, 0.865, 0.2884], ["O", 0.5617, 0.2366, 0.202], ["O", 0.0337, 0.5603, 0.6531], ["Si", 0.9807, 0.9828, 0.4158], ["O", 0.3468, 0.924, 0.2244], ["O", 0.4548, 0.448, 0.2133], ["O", 0.053, 0.7344, 0.2343], ["Si", 0.2055, 0.6107, 0.4174], ["O", 0.4727, 0.6946, 0.7223], ["Al", 0.6759, 0.5684, 0.7862], ["O", 0.7663, 0.7295, 0.746], ["O", 0.8701, 0.9265, 0.4613], ["Al", 0.1539, 0.5949, 0.7051], ["Si", 0.5911, 0.4714, 0.6777], ["O", 0.7935, 0.341, 0.6381], ["Al", 0.7618, 0.5212, 0.5325], ["O", 0.0005, 0.9565, 0.7558], ["Al", 0.0208, 0.2871, 0.4557], ["O", 0.0442, 0.4274, 0.3351], ["O", 0.578, 0.454, 0.7361], ["O", 0.2976, 0.7101, 0.4652], ["O", 0.3862, 0.1365, 0.5626], ["O", 0.6671, 0.1461, 0.826], ["Al", 0.3999, 0.0112, 0.3383], ["O", 0.5444, 0.0728, 0.6421], ["O", 0.8067, 0.4258, 0.4916], ["O", 0.9104, 0.387, 0.8513], ["O", 0.8858, 0.6605, 0.406], ["O", 0.8889, 0.5765, 0.5794], ["Al", 0.4089, 0.5392, 0.2517], ["O", 0.2068, 0.6847, 0.5589], ["Si", 0.5062, 0.2624, 0.4338], ["Al", 0.7181, 0.6079, 0.4256], ["O", 0.4769, 0.1741, 0.381], ["Si", 0.2265, 0.0035, 0.546], ["O", 0.8039, 0.7284, 0.2989], ["O", 0.1576, 0.2521, 0.7244], ["O", 0.5069, 0.1395, 0.2939], ["O", 0.028, 0.7765, 0.6856], ["O", 0.0887, 0.9212, 0.4188], ["O", 0.5956, 0.42, 0.5547], ["Si", 0.8934, 0.3732, 0.3092], ["O", 0.3021, 0.5599, 0.896], ["Al", 0.0628, 0.4774, 0.8198], ["O", 0.8786, 0.0077, 0.848], ["Si", 0.5129, 0.3286, 0.8614], ["O", 0.3891, 0.6895, 0.8149], ["O", 0.3052, 0.3398, 0.5805], ["O", 0.0704, 0.4493, 0.7481], ["Si", 0.1468, 0.2953, 0.5679], ["Si", 0.4472, 0.6519, 0.6658], ["O", 0.1376, 0.702, 0.3946], ["H", 0.8869, 0.9311, 0.229], ["H", 0.0644, 0.7371, 0.1983], ["H", 0.8046, 0.5391, 0.1902], ["H", 0.0076, 0.6325, 0.2471], ["H", 0.9696, 0.0685, 0.8623], ["H", 0.8242, 0.7092, 0.8662], ["H", 0.2546, 0.4982, 0.9241], ["H", 0.2526, 0.6112, 0.8867]]}, "structure_after_r2scan": {"lattice_angstrom": [[11.0, 0.0, 0.0], [-5.5, 9.526, 0.0], [0.0, 0.0, 26.681]], "sites_fractional": [["Mo", 0.1027, 0.6005, 0.0518], ["S", 0.7684, 0.2669, 0.9931], ["S", 0.7684, 0.2659, 0.1103], ["Mo", 0.2679, 0.9326, 0.0512], ["S", 0.9348, 0.6004, 0.9936], ["S", 0.9357, 0.6001, 0.1102], ["Mo", 0.1018, 0.1007, 0.0519], ["S", 0.7679, 0.7666, 0.9941], ["S", 0.7705, 0.7694, 0.1115], ["Mo", 0.2697, 0.4336, 0.0528], ["S", 0.9347, 0.0997, 0.9932], ["S", 0.9357, 0.1016, 0.1104], ["Mo", 0.4352, 0.7673, 0.0527], ["S", 0.1032, 0.4335, 0.9938], ["S", 0.1015, 0.4332, 0.1106], ["Mo", 0.4343, 0.2658, 0.0517], ["S", 0.1007, 0.9335, 0.9932], ["S", 0.1027, 0.9341, 0.1104], ["Mo", 0.6031, 0.6012, 0.0537], ["S", 0.2683, 0.2674, 0.9935], ["S", 0.2684, 0.2658, 0.1109], ["Mo", 0.7689, 0.9343, 0.0523], ["S", 0.439, 0.6014, 0.9955], ["S", 0.4351, 0.6013, 0.1118], ["Mo", 0.6013, 0.1004, 0.0515], ["S", 0.2694, 0.7661, 0.9931], ["S", 0.2676, 0.7671, 0.1106], ["Mo", 0.7679, 0.4325, 0.0519], ["S", 0.4346, 0.0999, 0.9927], ["S", 0.4328, 0.0976, 0.1095], ["Mo", 0.935, 0.7675, 0.0522], ["S", 0.6018, 0.4359, 0.9943], ["S", 0.6002, 0.4307, 0.1101], ["Mo", 0.9348, 0.2665, 0.0516], ["S", 0.6016, 0.9329, 0.9936], ["S", 0.6021, 0.9351, 0.1108], ["O", 0.9566, 0.9798, 0.6659], ["O", 0.142, 0.051, 0.5121], ["Al", 0.1791, 0.8931, 0.6524], ["Al", 0.375, 0.516, 0.8403], ["O", 0.5202, 0.5608, 0.652], ["Al", 0.5143, 0.0827, 0.2319], ["O", 0.0768, 0.1632, 0.4249], ["O", 0.7634, 0.555, 0.6638], ["O", 0.759, 0.6618, 0.4941], ["O", 0.3149, 0.8558, 0.6471], ["Si", 0.7771, 0.8156, 0.34], ["Al", 0.1153, 0.0871, 0.709], ["Al", 0.7359, 0.3259, 0.8543], ["O", 0.6793, 0.7132, 0.3843], ["Al", 0.2348, 0.8257, 0.2695], ["Si", 0.4655, 0.9112, 0.6208], ["O", 0.2757, 0.5848, 0.6582], ["O", 0.8028, 0.0808, 0.6233], ["O", 0.2572, 0.0674, 0.6819], ["O", 0.5036, 0.3156, 0.6515], ["O", 0.9156, 0.0325, 0.228], ["Si", 0.2143, 0.5441, 0.3186], ["O", 0.278, 0.4594, 0.29], ["O", 0.7178, 0.9114, 0.3092], ["O", 0.7776, 0.3333, 0.3498], ["Al", 0.6127, 0.2929, 0.3304], ["O", 0.3727, 0.2435, 0.458], ["Al", 0.1588, 0.5687, 0.605], ["O", 0.2208, 0.6649, 0.2837], ["O", 0.5807, 0.1904, 0.4718], ["O", 0.9115, 0.5138, 0.2786], ["O", 0.3096, 0.9406, 0.5093], ["Si", 0.2863, 0.7618, 0.8038], ["Al", 0.2051, 0.1926, 0.4727], ["Al", 0.8536, 0.8816, 0.7973], ["O", 0.1528, 0.6554, 0.8386], ["O", 0.1841, 0.4002, 0.814], ["O", 0.1043, 0.464, 0.4397], ["Al", 0.5762, 0.3904, 0.2222], ["O", 0.628, 0.0029, 0.2451], ["O", 0.2349, 0.7381, 0.7461], ["O", 0.1447, 0.9161, 0.5908], ["O", 0.0961, 0.4034, 0.5826], ["Si", 0.2245, 0.7615, 0.5061], ["O", 0.8509, 0.2159, 0.4705], ["Si", 0.7538, 0.2704, 0.4943], ["O", 0.2998, 0.6027, 0.3721], ["O", 0.9163, 0.9542, 0.3617], ["O", 0.8441, 0.893, 0.5732], ["O", 0.1424, 0.2929, 0.5049], ["O", 0.6999, 0.9118, 0.7878], ["O", 0.932, 0.2011, 0.7757], ["O", 0.5449, 0.6056, 0.8101], ["O", 0.5029, 0.7208, 0.2608], ["Si", 0.0895, 0.3152, 0.7621], ["Al", 0.4527, 0.1466, 0.6831], ["O", 0.4925, 0.9365, 0.562], ["Al", 0.7266, 0.1824, 0.6148], ["O", 0.6166, 0.4294, 0.42], ["Al", 0.9144, 0.8253, 0.7069], ["Al", 0.8113, 0.0733, 0.2623], ["O", 0.423, 0.1939, 0.8286], ["O", 0.424, 0.4073, 0.874], ["Al", 0.8393, 0.8364, 0.514], ["Al", 0.7936, 0.5765, 0.2777], ["O", 0.6242, 0.4274, 0.291], ["Al", 0.4859, 0.0932, 0.8011], ["O", 0.0555, 0.1495, 0.592], ["O", 0.51, 0.1272, 0.7385], ["Si", 0.8706, 0.5161, 0.6335], ["O", 0.869, 0.2454, 0.2749], ["O", 0.7467, 0.5518, 0.2121], ["Al", 0.7856, 0.0885, 0.8108], ["O", 0.2405, 0.9268, 0.3201], ["Al", 0.4536, 0.3222, 0.5857], ["Al", 0.4998, 0.0778, 0.5306], ["O", 0.6682, 0.4355, 0.8255], ["Si", 0.9079, 0.0234, 0.6124], ["O", 0.6092, 0.3017, 0.9008], ["O", 0.0746, 0.7372, 0.484], ["O", 0.5197, 0.8009, 0.6327], ["Al", 0.5456, 0.7487, 0.7805], ["O", 0.3739, 0.9216, 0.8188], ["O", 0.6882, 0.1931, 0.5491], ["Si", 0.0489, 0.7587, 0.4239], ["O", 0.4779, 0.9009, 0.3303], ["O", 0.8236, 0.7278, 0.8313], ["Si", 0.558, 0.8699, 0.2868], ["O", 0.5698, 0.2402, 0.201], ["O", 0.0389, 0.567, 0.6526], ["Si", 0.9871, 0.9883, 0.4156], ["O", 0.359, 0.9275, 0.2251], ["O", 0.4597, 0.4487, 0.2138], ["O", 0.0646, 0.741, 0.2332], ["Si", 0.2113, 0.6164, 0.4176], ["O", 0.4773, 0.7015, 0.7226], ["Al", 0.6785, 0.5757, 0.7868], ["O", 0.7713, 0.736, 0.7462], ["O", 0.8759, 0.932, 0.4609], ["Al", 0.1581, 0.602, 0.7049], ["Si", 0.5952, 0.4777, 0.678], ["O", 0.8, 0.349, 0.637], ["Al", 0.7672, 0.5283, 0.5323], ["O", 0.005, 0.9637, 0.7558], ["Al", 0.0272, 0.2923, 0.4555], ["O", 0.0535, 0.433, 0.3356], ["O", 0.582, 0.4606, 0.7364], ["O", 0.3039, 0.7169, 0.4651], ["O", 0.3934, 0.143, 0.5626], ["O", 0.6692, 0.1517, 0.8255], ["Al", 0.411, 0.0173, 0.3375], ["O", 0.5502, 0.0805, 0.6416], ["O", 0.8147, 0.4331, 0.4924], ["O", 0.9124, 0.3899, 0.8515], ["O", 0.8913, 0.6666, 0.4064], ["O", 0.894, 0.5869, 0.5795], ["Al", 0.4173, 0.5432, 0.2515], ["O", 0.2137, 0.6921, 0.559], ["Si", 0.5137, 0.268, 0.433], ["Al", 0.7231, 0.6136, 0.4252], ["O", 0.4875, 0.1796, 0.3805], ["Si", 0.2335, 0.0101, 0.546], ["O", 0.8147, 0.7329, 0.2991], ["O", 0.161, 0.2591, 0.7235], ["O", 0.5193, 0.1451, 0.2933], ["O", 0.033, 0.7827, 0.6859], ["O", 0.095, 0.9268, 0.4189], ["O", 0.602, 0.4254, 0.5547], ["Si", 0.903, 0.3794, 0.3093], ["O", 0.2982, 0.5599, 0.8962], ["Al", 0.0646, 0.4827, 0.8198], ["O", 0.882, 0.0166, 0.8475], ["Si", 0.5143, 0.3332, 0.8606], ["O", 0.3895, 0.6949, 0.8156], ["O", 0.3118, 0.3462, 0.5802], ["O", 0.0733, 0.4563, 0.7476], ["Si", 0.1534, 0.3018, 0.5675], ["Si", 0.4519, 0.6589, 0.6661], ["O", 0.1423, 0.7065, 0.3946], ["H", 0.9131, 0.945, 0.233], ["H", 0.0784, 0.748, 0.1973], ["H", 0.8113, 0.5591, 0.1863], ["H", 0.019, 0.6389, 0.2448], ["H", 0.9709, 0.0756, 0.8635], ["H", 0.8259, 0.7174, 0.867], ["H", 0.2516, 0.4971, 0.9243], ["H", 0.2526, 0.6154, 0.8892]]}, "definitions": "The barrier for holes is the channel's valence edge less the insulator's, and that for electrons is the insulator's conduction edge less the channel's. By our own rule, the glass's valence edge passes over one filled level for every 20 anions, which in oxides usually puts it 0.2 to 0.7 eV under the highest, and with nitrogen can put it further. Its conduction edge passes over up to as many empty levels that are spread over fewer than ten atoms.", "run_times": ["r²SCAN and HSE06 on the channel in our DFT code, 2 runs (3 to 12 atoms): 8 to 30 s each on 16 vCPUs (AMD EPYC, Intel Xeon).", "melt, quench and vibrations of the glass with PET-MAD, 6 runs (116 atoms): 2,317 to 2,415 s each on 4 vCPUs (AMD EPYC).", "r²SCAN relaxation of the glass in our DFT code, 6 runs (116 atoms): 118 to 211 s each on 16 vCPUs (AMD EPYC, Intel Xeon).", "levels of the glass in our DFT code, once with HSE06 and twice with dielectric-dependent PBE0, 6 runs (116 atoms): 167 to 314 s each on 16 vCPUs (AMD EPYC, Intel Xeon).", "melt and quench of the film with PET-MAD, 16 runs (147 atoms): 955 to 2,383 s each on 4 vCPUs (AMD EPYC, Intel Xeon).", "relaxation of the sheet on the film with PET-MAD and D3, 16 runs (183 atoms): 192 to 834 s each on 4 vCPUs (AMD EPYC, Intel Xeon).", "r²SCAN+rVV10 relaxation of the stack in our DFT code, 16 runs (183 atoms): 45 to 253 s each on 16 vCPUs (AMD EPYC, Intel Xeon)."]}